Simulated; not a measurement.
{"film": "amorphous In–Zn oxide (In:Zn = 1:1)", "defect": "an oxygen vacancy", "method": "Plane-wave PAW DFT in VASP 6.6.1, with the potentials In_d, Ga_d_GW, Zn, O and H, at 450 eV, in a periodic amorphous cell of about 72 metal atoms, made self-consistent at the one k-point (¼, ¼, ¼). Each run begins with a rough one in PBEsol, which in a charged cell gives a BRMIX warning, as it starts from neutral atoms. Every run is a single point at a structure that r²SCAN relaxed in our DFT code, in a cell that a learned potential had quenched. A defect's structure is a minimum from a search about one site. It needn't be the lowest there, nor its charge the stable one. The cell has one defect for about 100 O, and a uniform background cancels any charge. Its O are matched to the perfect film's by the least movement, which also names any vacant site, and a distance from the defect is from the nearest of that site and its H. The O K edge is the absorption of X-rays by one O's 1s electron, in the dipole approximation, as the mean of three polarisations. The cell is made self-consistent, without spin, with a whole 1s electron or half of one taken from that O and from the cell, in the meta-GGA r²SCAN or LAK. With that density held, the empty levels are found at four special k-points. A line's energy is its level, plus the cost in total energy of the whole hole in the same functional, plus one constant for each method, which puts crystalline ZnO's highest peak at 537.6 eV, the median of seven published spectra, which span 1.1 eV. Lines are Gaussians, 1 eV wide at half height, and there are no vibrations or excitations of a second electron. Everything is for 528 to 548 eV. The edge is where the cross-section first reaches 0.25 Mb, the mean energy is weighted by it, and a peak is a maximum that stands out by 3% of the highest. An initial-state shift is the depth of r²SCAN's 1s level with no hole, less the mean in the perfect cell. For that, the levels of the half of the atoms that lie furthest from the defect are aligned with the perfect cell's. The O is the hydroxyl's, or at a vacancy the one within 4 Å whose level the vacancy changes most, up or down. It's compared with the O at the same site of the perfect film. A film's spectrum would be the mean over all its O. The initial-state shifts aren't corrected for the charged defect's periodic images or background. In, Ga and Zn count as bonded to O within 2.65, 2.35 and 2.5 Å, and to H within 2.45, 2.2 and 2.25, and H to O within 1.3.", "film's_making": "The film is modelled by 7 cubic, periodic and stoichiometric cells of 162 atoms, with no surface and no hydrogen of their own. A learned potential cooled each from a melt, at 10 K/ps from 1,900 to 700 K, at no pressure. 5 more of this film's cells were dropped for beginning to crystallise. r²SCAN relaxed the cells to zero pressure, though a cube keeps a shear stress of about 1 GPa, and aged them: it put a vacancy (neutral, and +2) or a proton at each O, or a hydride beside each metal atom, relaxed, undid that and relaxed again, and kept any form that was over 0.04 eV lower with no O–O or metal–metal bond. A wider search can still find lower ones. A sputtered or ALD film isn't made so, and its structure may differ.", "known_errors": "At three sites in r²SCAN with a whole hole, a 3×3×3 mesh in place of the four k-points changed the cross-section by 1% on average, and moved the edge and peaks by at most 0.1 eV, though a faint peak can come or go. No larger cell was tried, and no second code has repeated a spectrum.", "lab_check": "Six measured peaks of crystalline β-Ga₂O₃, In₂O₃ and Mg(OH)₂ were compared with our nearest ones. On the scale that we had fixed beforehand, from the highest peaks of ZnO and MgO, r²SCAN's with a whole hole were 1.0 eV off on average, or 30% of the peaks' spacing, which misses our bar of 15%. That matched different peaks of MgO, so after seeing the spectra we set the scale here on ZnO alone. On it the miss is 0.5 eV (15%) with a whole hole in either functional, which is no fresh test. Half a hole does as well on the oxides, but gives no separate first peak in the hydroxide. The heights weren't checked, and we found no measured spectrum of a film like these or of a defect.", "series": "O K edges: oxygen vacancies in amorphous In–Zn oxide (In:Zn = 1:1)", "cell": {"name": "cell 4, site 126", "atoms_with_no_defect": "In36 Zn36 O90", "side_Å": 12.76, "film's_density_g/cm³": 6.32}, "charge": "+2", "metals_about_the_vacant_site_in_the_perfect_film": "In4", "atoms_within_4_Å_of_the_defect_or_described_below,_by_their_numbers_in_this_cell,_xyz_in_Å": "the vacant site: 0.00 0.00 0.00; O 108: 1.03 1.09 1.69; In 7: -1.62 -0.27 -1.59; In 8: -0.98 1.69 1.29; In 17: 2.19 0.84 -0.07; In 18: 0.61 -0.96 2.18; O 112: -1.46 -0.29 2.04; O 93: 2.17 -1.19 0.76; O 102: -0.05 -1.58 -2.21; O 123: -2.46 1.32 -0.18; O 84: -0.68 1.20 -2.69; O 101: -2.26 -2.04 -0.58; O 133: 2.41 -0.06 -2.03; In 31: 1.94 -2.18 -1.64; O 113: 1.95 2.68 -0.94; O 105: -0.38 -2.75 2.25; O 122: 0.89 -3.48 -0.38; In 29: -2.37 -2.31 1.56; Zn 51: 1.04 0.78 -3.43; O 92: -0.62 3.64 0.75", "about_this_form": ["This form is a minimum in r²SCAN, but not in HSE06. Relaxing it in HSE06 in our DFT code led to another structure, with a move of 0.6 Å and a formation energy about 0.1 eV lower. All values here, HSE06's included, are at r²SCAN's structure.", "The film doesn't go back once this defect is undone, so its changes include a lasting rearrangement."], "O": "atom 108", "is": "the most changed O within 4 Å", "neighbours_(and_how_many_O_each_metal_has)": "Zn at 2.07 Å (4 O), In at 2.13 Å (5 O), In at 2.14 Å (5 O), In at 2.14 Å (5 O)", "from_the_defect_Å": 2.26, "in_the_perfect_film": "Zn at 1.91 Å (5 O), In at 2.16 Å (6 O), In at 2.21 Å (6 O), In at 2.26 Å (6 O)", "moved_from_there_Å": 0.28, "initial-state_shift_in_r²SCAN_eV": 0.53, "of_which_the_change_from_the_perfect_film_eV": 1.04, "absorption_in_the_perfect_film": {"cross-section_in_Mb_at_every_0.5_eV_from_528_eV": {"r²SCAN, whole hole": "0.00 0.00 0.00 0.01 0.02 0.05 0.11 0.21 0.40 0.64 0.83 0.91 0.89 0.77 0.62 0.56 0.55 0.56 0.58 0.66 0.68 0.70 0.72 0.71 0.65 0.64 0.65 0.63 0.56 0.51 0.47 0.39 0.31 0.27 0.27 0.26 0.25 0.26 0.27 0.29 0.31", "r²SCAN, half a hole": "0.00 0.00 0.01 0.03 0.06 0.10 0.17 0.27 0.44 0.66 0.85 0.94 0.92 0.83 0.71 0.65 0.65 0.66 0.71 0.75 0.77 0.81 0.84 0.83 0.80 0.78 0.78 0.76 0.71 0.68 0.60 0.48 0.38 0.35 0.33 0.30 0.30 0.30 0.31 0.32 0.32", "LAK, whole hole": "0.00 0.00 0.00 0.01 0.02 0.06 0.11 0.22 0.40 0.64 0.82 0.89 0.87 0.76 0.61 0.54 0.54 0.54 0.56 0.63 0.66 0.67 0.69 0.67 0.63 0.62 0.63 0.62 0.55 0.50 0.46 0.38 0.30 0.27 0.26 0.25 0.24 0.25 0.26 0.29 0.30"}, "peaks_in_eV_(and_Mb)": {"r²SCAN, whole hole": "533.7 (0.91), 539.1 (0.73)", "r²SCAN, half a hole": "533.7 (0.94), 539.1 (0.85)", "LAK, whole hole": "533.7 (0.89), 539.1 (0.69)"}, "edge_eV": {"r²SCAN, whole hole": 531.62, "r²SCAN, half a hole": 531.41, "LAK, whole hole": 531.61}, "mean_energy_eV": {"r²SCAN, whole hole": 538.41, "r²SCAN, half a hole": 538.55, "LAK, whole hole": 538.39}}, "absorption_with_the_defect": {"cross-section_in_Mb_at_every_0.5_eV_from_528_eV": {"r²SCAN, whole hole": "0.00 0.00 0.00 0.00 0.01 0.04 0.12 0.24 0.41 0.59 0.88 1.05 1.05 0.96 0.76 0.60 0.48 0.43 0.49 0.58 0.62 0.65 0.69 0.71 0.71 0.67 0.60 0.54 0.47 0.42 0.41 0.41 0.38 0.35 0.32 0.28 0.26 0.27 0.28 0.30 0.34", "r²SCAN, half a hole": "0.00 0.00 0.00 0.00 0.03 0.08 0.19 0.34 0.45 0.61 0.83 1.05 1.18 1.07 0.90 0.74 0.58 0.55 0.63 0.68 0.70 0.75 0.79 0.84 0.86 0.83 0.76 0.67 0.57 0.54 0.54 0.51 0.46 0.42 0.36 0.32 0.32 0.32 0.32 0.36 0.40", "LAK, whole hole": "0.00 0.00 0.00 0.00 0.01 0.06 0.15 0.27 0.40 0.59 0.88 1.02 1.01 0.93 0.73 0.56 0.46 0.42 0.48 0.56 0.59 0.62 0.67 0.69 0.68 0.64 0.57 0.51 0.45 0.40 0.39 0.39 0.37 0.34 0.32 0.28 0.26 0.27 0.28 0.30 0.35"}, "peaks_in_eV_(and_Mb)": {"r²SCAN, whole hole": "533.7 (1.06), 539.7 (0.71)", "r²SCAN, half a hole": "534.0 (1.18), 540.0 (0.86)", "LAK, whole hole": "533.6 (1.02), 539.4 (0.69)"}, "edge_eV": {"r²SCAN, whole hole": 531.52, "r²SCAN, half a hole": 531.21, "LAK, whole hole": 531.44}, "mean_energy_eV": {"r²SCAN, whole hole": 538.33, "r²SCAN, half a hole": 538.46, "LAK, whole hole": 538.31}}, "change_from_the_perfect_film_eV": {"edge": {"r²SCAN, whole hole": -0.1, "r²SCAN, half a hole": -0.2, "LAK, whole hole": -0.17}, "mean energy": {"r²SCAN, whole hole": -0.08, "r²SCAN, half a hole": -0.08, "LAK, whole hole": -0.08}}, "run_times": ["r²SCAN ground state, with core levels and field gradients, in VASP, 2 runs (161 to 162 atoms): 439 to 851 s each on 16 vCPUs (AMD EPYC, Intel Xeon).", "r²SCAN single point with a core hole, and its absorption at that density, in VASP, 2 runs (161 to 162 atoms): 2,682 to 2,913 s each on 16 vCPUs (Intel Xeon).", "r²SCAN single point with half a core hole, and its absorption at that density, in VASP, 2 runs (161 to 162 atoms): 1,721 to 1,838 s each on 16 vCPUs (AMD EPYC, Intel Xeon).", "LAK single point with a core hole, and its absorption at that density, in VASP, 2 runs (161 to 162 atoms): 1,749 to 1,941 s each on 16 vCPUs (AMD EPYC, Intel Xeon).", "LAK ground state, with core levels and field gradients, in VASP, 2 runs (161 to 162 atoms): 811 to 815 s each on 16 vCPUs (AMD EPYC, Intel Xeon)."]}